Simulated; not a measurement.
{"formula": "C14H11NO", "space_group": "P2_1", "property": "Bader charges", "method": {"name": "r²SCAN+rVV10, with Bader's analysis of the density", "program": "our DFT code", "known_error": "In our tests on over 100 crystals, our DFT code's and VASP's mean charges of an element differed by 0.01 e in the median, and by about 0.3 e at most, in perchlorates, where our DFT code's match a calculation with all the electrons."}, "notes": ["Sites are numbered by element in the order of the structure's list, and are given only where an element's atoms differ by 0.05 e or more.", "A Bader charge is not an oxidation state: in a salt it's usually smaller, and in an alloy it also counts how the atoms share the space.", "Our own script averages the atoms' charges, and gives any maximum of the density on a bond between two like atoms of a non-metal or metalloid to those atoms.", "The remaining notes are on the crystal's structure and ground state.", "In a crystal of molecules, the gap in r²SCAN+rVV10 was typically 35 to 45% narrower than by G₀W₀ in our tests."], "structure": {"cell": {"a": 5.377, "b": 8.282, "c": 11.838, "beta": 91.01}, "sites": [["C", "2a", 0.0325, 0, 0.1655], ["C", "2a", 0.0196, 0.2108, 0.8488], ["C", "2a", 0.0636, 0.5511, 0.1748], ["C", "2a", 0.0739, 0.4797, 0.4206], ["C", "2a", 0.0918, 0.459, 0.5367], ["C", "2a", 0.1177, 0.8455, 0.1872], ["C", "2a", 0.1961, 0.5218, 0.8918], ["C", "2a", 0.242, 0.4405, 0.2266], ["C", "2a", 0.2457, 0.2337, 0.9079], ["C", "2a", 0.2555, 0.4159, 0.3502], ["C", "2a", 0.2902, 0.3728, 0.584], ["C", "2a", 0.3327, 0.3868, 0.929], ["C", "2a", 0.453, 0.3288, 0.3982], ["C", "2a", 0.4698, 0.3068, 0.5145], ["H", "2a", 0.0491, 0.011, 0.4099], ["H", "2a", 0.0811, 0.0474, 0.6153], ["H", "2a", 0.139, 0.1043, 0.1933], ["H", "2a", 0.181, 0.7549, 0.8836], ["H", "2a", 0.2918, 0.8273, 0.233], ["H", "2a", 0.3031, 0.3566, 0.6749], ["H", "2a", 0.3525, 0.1304, 0.937], ["H", "2a", 0.4056, 0.4047, 0.1798], ["H", "2a", 0.3764, 0.738, 0.4498], ["H", "2a", 0.4051, 0.7787, 0.6558], ["H", "2a", 0.5084, 0.4048, 0.9733], ["O", "2a", 0.293, 0.667, 0.9131], ["N", "2a", 0.0075, 0.906, 0.8345]], "relaxed_in": "r²SCAN+rVV10", "starting_structure": "a measured one from the Crystallography Open Database"}, "values": {"mean_charges_e": {"C": 0.08, "H": 0.11, "O": -1.23, "N": -1.15}, "charges_of_unlike_sites_e": {"C1": -0.02, "C2": 0.05, "C3": 0.58, "C4": -0.05, "C5": -0.03, "C6": -0.02, "C7": 0.6, "C8": 0.22, "C9": -0.03, "C10": -0.02, "C11": -0.05, "C12": -0.01, "C13": -0.05, "C14": -0.04, "H1": 0.05, "H2": 0.05, "H3": 0.08, "H4": 0.64, "H5": 0.07, "H6": 0.04, "H7": 0.07, "H8": 0.06, "H9": 0.06, "H10": 0.05, "H11": 0.07}, "mean_basin_volumes_Å3": {"C": 10.9, "H": 6.4, "O": 17.2, "N": 17.1}}, "ground_state": {"method": "r²SCAN+rVV10", "program": "our DFT code", "energy_above_hull_meV_per_atom": 241, "magnetic_order": "none"}, "notes_on_the_results": {"notes": ["The basins leave out 2% of the cell, where the density is under 0.001 electrons per bohr³."]}, "run_times": {"this_property": ["Our DFT code, r²SCAN+rVV10 single point with Bader charges (54 atoms, 72 k-points): 65 s on 16 vCPUs (AMD EPYC)."]}}